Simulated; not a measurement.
{"formula": "La2ThTaO6Cl3", "space_group": "Pm", "property": "electric field gradients and quadrupole couplings", "method": {"name": "r²SCAN", "program": "dft", "known_error": "In our tests on 74 crystals, 83 quadrupole couplings of various elements lay typically 10% from the measured ones, and within 25% four times in five, though small ones can be far off."}, "notes": ["The gradients are for atoms at rest. Vzz is the tensor's principal value of largest size. A coupling is the size of eQVzz/h, for the isotope's tabulated quadrupole moment Q (Stone, IAEA, INDC(NDS)-0833, 2021). A site's number counts its element's sites in the structure's order.", "Spin–orbit coupling is left out, which can move the gradients at and beside Th and Ta. In our tests it moved some heavy elements' by next to nothing, and Bi's in Bi₂Se₃ by over half.", "We haven't compared a gradient at Th1 and Th2 with measurement, so the known error doesn't cover it.", "The remaining notes are on the crystal's structure and ground state.", "In a wide-gap oxide of Ti, V, Nb, Ta, Mo or W, the gap in r²SCAN is typically 0 to 15% below the measured edge of absorption, by our tests."], "caution": "Some of these results are doubtful; see the notes after them.", "structure": {"cell": {"a": 9.377, "b": 5.465, "c": 9.391, "beta": 119.49}, "sites": [["La", "1a", 0, 0, 0], ["La", "1a", 0.2255, 0, 0.5066], ["La", "1a", 0.5008, 0, 0.285], ["La", "1b", 0.5861, 0.5, 0.678], ["Th", "1b", 0.3243, 0.5, 0.9218], ["Th", "1b", 0.8256, 0.5, 0.181], ["Ta", "1a", 0.5738, 0, 0.929], ["Ta", "1b", 0.2414, 0.5, 0.2602], ["O", "2c", 0.0616, 0.2703, 0.2285], ["O", "2c", 0.2733, 0.2697, 0.1128], ["O", "2c", 0.3831, 0.2654, 0.4324], ["O", "2c", 0.4295, 0.2376, 0.7599], ["O", "2c", 0.5426, 0.2396, 0.0724], ["O", "2c", 0.7517, 0.2372, 0.966], ["Cl", "1a", 0.1504, 0, 0.7866], ["Cl", "1a", 0.7154, 0, 0.6504], ["Cl", "1a", 0.8548, 0, 0.3489], ["Cl", "1b", 0.0975, 0.5, 0.5473], ["Cl", "1b", 0.6744, 0.5, 0.4028], ["Cl", "1b", 0.961, 0.5, 0.8338]], "relaxed_in": "r²SCAN", "starting_structure": "a calculated one from the Materials Project"}, "values": {"sites": {"La1": {"Vzz_1e21_V_per_m2": -4.39, "asymmetry": 0.15, "isotope": "139La", "quadrupole_coupling_size_MHz": 21.8, "highest_NQR_line_MHz": 4.67}, "La2": {"Vzz_1e21_V_per_m2": -1.23, "asymmetry": 0.81, "isotope": "139La", "quadrupole_coupling_size_MHz": 6.12, "highest_NQR_line_MHz": 1.22}, "La3": {"Vzz_1e21_V_per_m2": -5.18, "asymmetry": 0.32, "isotope": "139La", "quadrupole_coupling_size_MHz": 25.8, "highest_NQR_line_MHz": 5.47}, "La4": {"Vzz_1e21_V_per_m2": -2.03, "asymmetry": 0.61, "isotope": "139La", "quadrupole_coupling_size_MHz": 10.1, "highest_NQR_line_MHz": 2.08}, "Th1": {"Vzz_1e21_V_per_m2": -18.4, "asymmetry": 0.57, "isotope": "229Th", "quadrupole_coupling_size_MHz": 1382, "highest_NQR_line_MHz": 393}, "Th2": {"Vzz_1e21_V_per_m2": 9.46, "asymmetry": 0.96, "isotope": "229Th", "quadrupole_coupling_size_MHz": 712, "highest_NQR_line_MHz": 189}, "Ta1": {"Vzz_1e21_V_per_m2": -48.6, "asymmetry": 0.28, "isotope": "181Ta", "quadrupole_coupling_size_MHz": 3724, "highest_NQR_line_MHz": 792}, "Ta2": {"Vzz_1e21_V_per_m2": -42.9, "asymmetry": 0.07, "isotope": "181Ta", "quadrupole_coupling_size_MHz": 3290, "highest_NQR_line_MHz": 705}, "O1": {"Vzz_1e21_V_per_m2": -1.36, "asymmetry": 0.62, "isotope": "17O", "quadrupole_coupling_size_MHz": 0.841, "highest_NQR_line_MHz": 0.237}, "O2": {"Vzz_1e21_V_per_m2": -1.4, "asymmetry": 0.7, "isotope": "17O", "quadrupole_coupling_size_MHz": 0.865, "highest_NQR_line_MHz": 0.24}, "O3": {"Vzz_1e21_V_per_m2": -1.59, "asymmetry": 0.49, "isotope": "17O", "quadrupole_coupling_size_MHz": 0.982, "highest_NQR_line_MHz": 0.282}, "O4": {"Vzz_1e21_V_per_m2": -2.15, "asymmetry": 0.55, "isotope": "17O", "quadrupole_coupling_size_MHz": 1.33, "highest_NQR_line_MHz": 0.379}, "O5": {"Vzz_1e21_V_per_m2": -2.29, "asymmetry": 0.55, "isotope": "17O", "quadrupole_coupling_size_MHz": 1.42, "highest_NQR_line_MHz": 0.403}, "O6": {"Vzz_1e21_V_per_m2": -2.02, "asymmetry": 0.74, "isotope": "17O", "quadrupole_coupling_size_MHz": 1.25, "highest_NQR_line_MHz": 0.346}, "Cl1": {"Vzz_1e21_V_per_m2": -2.87, "asymmetry": 0.52, "Vzz_axis": "at 84° to its shortest bond (to La)", "isotope": "35Cl", "quadrupole_coupling_size_MHz": 5.67, "highest_NQR_line_MHz": 2.96}, "Cl2": {"Vzz_1e21_V_per_m2": -2.46, "asymmetry": 0.51, "Vzz_axis": "at 88° to its shortest bond (to La)", "isotope": "35Cl", "quadrupole_coupling_size_MHz": 4.85, "highest_NQR_line_MHz": 2.53}, "Cl3": {"Vzz_1e21_V_per_m2": -3.08, "asymmetry": 0.43, "Vzz_axis": "along c", "isotope": "35Cl", "quadrupole_coupling_size_MHz": 6.09, "highest_NQR_line_MHz": 3.14}, "Cl4": {"Vzz_1e21_V_per_m2": 4.53, "asymmetry": 0.94, "Vzz_axis": "towards a neighbouring Th", "isotope": "35Cl", "quadrupole_coupling_size_MHz": 8.94, "highest_NQR_line_MHz": 5.08}, "Cl5": {"Vzz_1e21_V_per_m2": -3.93, "asymmetry": 0.97, "Vzz_axis": "at 88° to its shortest bond (to Th)", "isotope": "35Cl", "quadrupole_coupling_size_MHz": 7.76, "highest_NQR_line_MHz": 4.45}, "Cl6": {"Vzz_1e21_V_per_m2": -3.61, "asymmetry": 0.91, "Vzz_axis": "at 82° to its shortest bond (to La)", "isotope": "35Cl", "quadrupole_coupling_size_MHz": 7.13, "highest_NQR_line_MHz": 4.02}}}, "ground_state": {"method": "r²SCAN", "program": "dft", "energy_above_hull_meV_per_atom": 0, "magnetic_order": "none"}, "notes_on_the_results": {"notes": ["By Löwdin's projections, Cl4's p orbital along the axis of Vzz holds 1.76 electrons, and the two across it 1.84 each on average; Cl5's p orbital along the axis of Vzz holds 1.87 electrons, and the two across it 1.79 each on average; Cl6's p orbital along the axis of Vzz holds 1.87 electrons, and the two across it 1.79 each on average. These counts move charge from anions to cations, so they compare only between sites with like neighbours, and to about 0.03 electron. In our tests an imbalance of under 0.2 electron followed the gradient poorly.", "Where the asymmetry is near 1, Vzz's sign and axis say little."]}, "run_times": {"this_property": ["r²SCAN single point with electric field gradients (26 atoms, 96 k-points): 31 s on 16 vCPUs (Intel Xeon).", "r²SCAN single point (26 atoms, 96 k-points): 38 s on 16 vCPUs (Intel Xeon).", "Together these used 18 vCPU-minutes."]}}